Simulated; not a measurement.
{"formula": "Ca2La2Pd3", "space_group": "R-3m", "property": "plasma frequency and Fermi velocity", "method": {"name": "r²SCAN", "program": "The DFT code and BoltzTraP2 26.3.1", "known_error": "In our tests on 28 metals, its plasma frequencies missed the measured ones by 13% in the median and were mostly too high, most of all in the magnets Fe and FeSn, at 1.7 and 2.6 times the measured."}, "notes": ["BoltzTraP2 interpolated the bands from 826 irreducible k-points. The sums over the Fermi surface are at 300 K, without spin–orbit coupling. The plasma frequency is Drude's, unscreened. All electrons are taken to have one mean free path λ, which isn't calculated. Correlations that make electrons heavier are left out."], "values": {"plasma_frequency_eV": 3.38, "rms_fermi_velocity_1e5_m_per_s": 4.01, "resistivity_times_mean_free_path_1e-16_ohm_m2": 18.3, "lowest_plasma_frequency_eV": 3.01, "highest_plasma_frequency_eV": 3.55, "resistivity_times_mean_free_path_along_best_axis_1e-16_ohm_m2": 17.5, "resistivity_times_mean_free_path_along_worst_axis_1e-16_ohm_m2": 20.3}, "structure": {"cell": {"a": 5.101, "c": 24.583}, "sites": [["Ca", "6c", 0, 0, 0.1279], ["La", "6c", 0, 0, 0.3784], ["Pd", "3a", 0, 0, 0], ["Pd", "6c", 0, 0, 0.2541]], "relaxed_in": "r²SCAN", "starting_structure": "a calculated one from the Alexandria database"}, "ground_state": {"method": "r²SCAN", "program": "dft", "energy_above_hull_meV_per_atom": 63, "magnetic_order": "none"}, "notes_on_the_results": {"notes": ["The plasma frequency is 3.55 eV in the ab plane and 3.01 along c, with a root mean square of 3.38. On their own k-mesh, these sums have 0.72 states per eV and atom at the Fermi level.", "The resistivity times λ is 17.5 × 10⁻¹⁶ Ω m² in the ab plane and 20.3 along c, with a harmonic mean of 18.3."]}, "run_times": {"this_property": ["r²SCAN single point with band energies, 2 runs (7 atoms, 256 k-points): 17 s (bands at 132 k-points) and 18 s (bands at 58 k-points) on 4 vCPUs (AMD EPYC).", "r²SCAN single point with band energies, 5 runs (7 atoms, 256 k-points): from 9 s (bands at 290 k-points) to 21 s (bands at 826 k-points) on 16 vCPUs (AMD EPYC), summing to 75 s.", "BoltzTraP2, band interpolation and Boltzmann transport, 4 runs (7 atoms): from 2 s (4 bands, 58 irreducible k-points) to 5 s (5 bands, 826 irreducible k-points) on 4 vCPUs (AMD EPYC), summing to 14 s.", "Together these used 23 vCPU-minutes."]}}